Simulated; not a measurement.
{"material": "amorphous In₀.₆Si₀.₄O₁.₇ on 4H-SiC", "family": "amorphous insulators on GaN and silicon carbide", "design": {"channel": "4H-SiC", "host": "In", "guest": "Si", "share": 0.4, "nitrogen": 0}, "what": "one periodic stack of amorphous In₀.₆Si₀.₄O₁.₇ and 4H-SiC(0001), with two interfaces", "formula": "In24C120H24O80Si136", "method": "Quenched from the melt with the learned potential PET-MAD, and partly relaxed in r²SCAN with the channel's inner planes held. The barriers use this stack's line-up, HSE06 edges for the channel, and dielectric-dependent PBE0 edges for the vibrating glass. The channel is two mirrored halves, whose backs are capped with hydrogen and face each other across a gap.", "check_against_measurements": {"summary": "Barriers for holes were compared with 18 photoemission values from three groups, mostly of simple oxides on GaN. A change of insulator within one group's values was 0.63 eV off, against 1.03 eV for predicting no change, but among the metal oxides alone it was hardly better than predicting no change. Barriers for electrons failed the same check (1.6 eV off, no better than no change), and oxynitrides, the interface's own dipole and the other properties are unchecked.", "properties": {"barrier for holes": {"bar": "missed, with an error in a change of 0.63 eV, where 0.5 was allowed and predicting no change gives 1.03", "least_change_taken_as_resolved": "0.65 eV"}}, "failed": {"barrier for electrons": "an error in a change of 1.63 eV, against a bar of 0.50 and 1.60 for predicting no change"}}, "known_limit": "Against 12 measured cases on GaN and SiC, ten of this method's conduction edges were within about 0.8 eV, as often high as low. MgO's was about 3 eV too low, and that of an oxide of Al and Ti 1.5 eV too high. So a change in the barrier for electrons between insulators was no better than predicting none.", "caveats": ["By our own rule, a cell is partly crystallised if its cations' strongest Bragg peak is over half a perfect crystal's. Glassy ones have 0.15 to 0.4 of it, and some lie between.", "The hybrid's gaps of these glasses can miss those of real films by about 2 eV either way. Silica's is 9.9 eV against a measured 8.9 (Afanas'ev and Stesmans, 2000), and MgO's barriers on GaN are 2.3 eV for holes and 0.1 for electrons, against a measured 1.2 and 2.8 (Supardan and colleagues, 2019)."], "quench_ps": 13.8, "partly_crystallised": false, "strongest_bragg_peak_of_the_cations": 0.194, "barriers_ev": {"electrons": -0.804, "holes": 2.248}, "r2scan_gap_at_one_k_point_ev": 1.095, "largest_force_left_ev_angstrom": 0.113, "structure_from_learned_potential": {"lattice_angstrom": [[9.228, 5.328, 0.0], [-9.228, 5.328, 0.0], [0.0, 0.0, 46.225]], "sites_fractional": [["Si", 0.0028, 0.5042, 0.5921], ["Si", 0.1696, 0.8371, 0.5939], ["Si", 0.0011, 0.0035, 0.5944], ["Si", 0.1675, 0.3383, 0.592], ["Si", 0.3315, 0.6688, 0.5921], ["Si", 0.334, 0.1735, 0.5941], ["Si", 0.5012, 0.504, 0.5913], ["Si", 0.6683, 0.8402, 0.5928], ["Si", 0.5023, 0.0051, 0.5934], ["Si", 0.6665, 0.342, 0.5932], ["Si", 0.8346, 0.6726, 0.5926], ["Si", 0.834, 0.1705, 0.5912], ["C", 0.1674, 0.6709, 0.5785], ["C", 0.3357, 0.0049, 0.5806], ["C", 0.1656, 0.1701, 0.5799], ["C", 0.3341, 0.5032, 0.5788], ["C", 0.4995, 0.8364, 0.5797], ["C", 0.5002, 0.3368, 0.5785], ["C", 0.6686, 0.6731, 0.5791], ["C", 0.8356, 0.0032, 0.5789], ["C", 0.6665, 0.1731, 0.5796], ["C", 0.8357, 0.5055, 0.5797], ["C", 0.0019, 0.8374, 0.5803], ["C", 0.0007, 0.3365, 0.5787], ["Si", 0.1667, 0.6677, 0.5382], ["Si", 0.334, 0.0009, 0.5391], ["Si", 0.1662, 0.1671, 0.5388], ["Si", 0.3334, 0.5003, 0.5381], ["Si", 0.4997, 0.8338, 0.5385], ["Si", 0.4998, 0.3333, 0.5383], ["Si", 0.6672, 0.6682, 0.5383], ["Si", 0.8341, 0.0002, 0.5383], ["Si", 0.666, 0.1679, 0.5385], ["Si", 0.8338, 0.501, 0.5385], ["Si", 0.0002, 0.834, 0.5389], ["Si", 0.0001, 0.3336, 0.538], ["C", 0.1667, 0.5, 0.5249], ["C", 0.3333, 0.8333, 0.5249], ["C", 0.1667, 1.0, 0.5249], ["C", 0.3333, 0.3333, 0.5249], ["C", 0.5, 0.6667, 0.5249], ["C", 0.5, 0.1667, 0.5249], ["C", 0.6667, 0.5, 0.5249], ["C", 0.8333, 0.8333, 0.5249], ["C", 0.6667, 1.0, 0.5249], ["C", 0.8333, 0.3333, 0.5249], ["C", 0.0, 0.6667, 0.5249], ["C", 0.0, 0.1667, 0.5249], ["Si", 0.1667, 0.5, 0.4839], ["Si", 0.3333, 0.8333, 0.4839], ["Si", 0.1667, 1.0, 0.4839], ["Si", 0.3333, 0.3333, 0.4839], ["Si", 0.5, 0.6667, 0.4839], ["Si", 0.5, 0.1667, 0.4839], ["Si", 0.6667, 0.5, 0.4839], ["Si", 0.8333, 0.8333, 0.4839], ["Si", 0.6667, 1.0, 0.4839], ["Si", 0.8333, 0.3333, 0.4839], ["Si", 0.0, 0.6667, 0.4839], ["Si", 0.0, 0.1667, 0.4839], ["C", 0.1667, 0.6667, 0.4703], ["C", 0.3333, 0.0, 0.4703], ["C", 0.1667, 0.1667, 0.4703], ["C", 0.3333, 0.5, 0.4703], ["C", 0.5, 0.8333, 0.4703], ["C", 0.5, 0.3333, 0.4703], ["C", 0.6667, 0.6667, 0.4703], ["C", 0.8333, 0.0, 0.4703], ["C", 0.6667, 0.1667, 0.4703], ["C", 0.8333, 0.5, 0.4703], ["C", 0.0, 0.8333, 0.4703], ["C", 0.0, 0.3333, 0.4703], ["Si", 0.1667, 0.6667, 0.4294], ["Si", 0.3333, 0.0, 0.4294], ["Si", 0.1667, 0.1667, 0.4294], ["Si", 0.3333, 0.5, 0.4294], ["Si", 0.5, 0.8333, 0.4294], ["Si", 0.5, 0.3333, 0.4294], ["Si", 0.6667, 0.6667, 0.4294], ["Si", 0.8333, 0.0, 0.4294], ["Si", 0.6667, 0.1667, 0.4294], ["Si", 0.8333, 0.5, 0.4294], ["Si", 0.0, 0.8333, 0.4294], ["Si", 0.0, 0.3333, 0.4294], ["C", 1.0, 0.5, 0.4159], ["C", 0.1667, 0.8333, 0.4159], ["C", 0.0, 0.0, 0.4159], ["C", 0.1667, 0.3333, 0.4159], ["C", 0.3333, 0.6667, 0.4159], ["C", 0.3333, 0.1667, 0.4159], ["C", 0.5, 0.5, 0.4159], ["C", 0.6667, 0.8333, 0.4159], ["C", 0.5, 1.0, 0.4159], ["C", 0.6667, 0.3333, 0.4159], ["C", 0.8333, 0.6667, 0.4159], ["C", 0.8333, 0.1667, 0.4159], ["Si", 1.0, 0.5, 0.375], ["Si", 0.1667, 0.8333, 0.375], ["Si", 0.0, 0.0, 0.375], ["Si", 0.1667, 0.3333, 0.375], ["Si", 0.3333, 0.6667, 0.375], ["Si", 0.3333, 0.1667, 0.375], ["Si", 0.5, 0.5, 0.375], ["Si", 0.6667, 0.8333, 0.375], ["Si", 0.5, 1.0, 0.375], ["Si", 0.6667, 0.3333, 0.375], ["Si", 0.8333, 0.6667, 0.375], ["Si", 0.8333, 0.1667, 0.375], ["C", 0.1667, 0.6667, 0.3613], ["C", 0.3333, 0.0, 0.3613], ["C", 0.1667, 0.1667, 0.3613], ["C", 0.3333, 0.5, 0.3613], ["C", 0.5, 0.8333, 0.3613], ["C", 0.5, 0.3333, 0.3613], ["C", 0.6667, 0.6667, 0.3613], ["C", 0.8333, 0.0, 0.3613], ["C", 0.6667, 0.1667, 0.3613], ["C", 0.8333, 0.5, 0.3613], ["C", 0.0, 0.8333, 0.3613], ["C", 0.0, 0.3333, 0.3613], ["H", 0.1667, 0.6667, 0.3382], ["H", 0.3333, 0.0, 0.3382], ["H", 0.1667, 0.1667, 0.3382], ["H", 0.3333, 0.5, 0.3382], ["H", 0.5, 0.8333, 0.3382], ["H", 0.5, 0.3333, 0.3382], ["H", 0.6667, 0.6667, 0.3382], ["H", 0.8333, 0.0, 0.3382], ["H", 0.6667, 0.1667, 0.3382], ["H", 0.8333, 0.5, 0.3382], ["H", 0.0, 0.8333, 0.3382], ["H", 0.0, 0.3333, 0.3382], ["Si", 0.9989, 0.4998, 0.9995], ["Si", 0.1635, 0.8327, 0.0025], ["Si", 0.9969, 0.999, 0.0023], ["Si", 0.1636, 0.3313, 0.9985], ["Si", 0.3306, 0.6673, 0.9996], ["Si", 0.3288, 0.1606, 0.9993], ["Si", 0.4944, 0.5016, 0.9994], ["Si", 0.664, 0.8285, 0.9997], ["Si", 0.5012, 0.9994, 0.9981], ["Si", 0.6663, 0.3376, 0.9968], ["Si", 0.8339, 0.6649, 0.0015], ["Si", 0.831, 0.1654, 0.998], ["C", 0.1648, 0.6667, 0.0142], ["C", 0.3336, 0.9982, 0.0134], ["C", 0.1647, 0.1657, 0.0137], ["C", 0.3295, 0.4986, 0.0133], ["C", 0.5005, 0.8328, 0.0133], ["C", 0.4963, 0.3334, 0.0116], ["C", 0.6644, 0.6632, 0.0131], ["C", 0.8288, 0.9977, 0.0133], ["C", 0.6662, 0.1694, 0.0119], ["C", 0.8316, 0.4988, 0.0136], ["C", 0.9972, 0.8327, 0.0155], ["C", 0.9979, 0.331, 0.0126], ["Si", 0.1665, 0.6665, 0.0546], ["Si", 0.334, 0.9999, 0.0543], ["Si", 0.1666, 0.167, 0.0544], ["Si", 0.3324, 0.4994, 0.0541], ["Si", 0.5003, 0.8336, 0.054], ["Si", 0.4994, 0.3335, 0.0535], ["Si", 0.6658, 0.6657, 0.0545], ["Si", 0.832, 0.9998, 0.0543], ["Si", 0.6669, 0.1677, 0.0533], ["Si", 0.8328, 0.4991, 0.0542], ["Si", 0.9995, 0.8331, 0.0555], ["Si", 0.9995, 0.3327, 0.0537], ["C", 0.1667, 0.5, 0.068], ["C", 0.3333, 0.8333, 0.068], ["C", 0.1667, 1.0, 0.068], ["C", 0.3333, 0.3333, 0.068], ["C", 0.5, 0.6667, 0.068], ["C", 0.5, 0.1667, 0.068], ["C", 0.6667, 0.5, 0.068], ["C", 0.8333, 0.8333, 0.068], ["C", 0.6667, 1.0, 0.068], ["C", 0.8333, 0.3333, 0.068], ["C", 0.0, 0.6667, 0.068], ["C", 0.0, 0.1667, 0.068], ["Si", 0.1667, 0.5, 0.1089], ["Si", 0.3333, 0.8333, 0.1089], ["Si", 0.1667, 1.0, 0.1089], ["Si", 0.3333, 0.3333, 0.1089], ["Si", 0.5, 0.6667, 0.1089], ["Si", 0.5, 0.1667, 0.1089], ["Si", 0.6667, 0.5, 0.1089], ["Si", 0.8333, 0.8333, 0.1089], ["Si", 0.6667, 1.0, 0.1089], ["Si", 0.8333, 0.3333, 0.1089], ["Si", 0.0, 0.6667, 0.1089], ["Si", 0.0, 0.1667, 0.1089], ["C", 0.1667, 0.6667, 0.1226], ["C", 0.3333, 0.0, 0.1226], ["C", 0.1667, 0.1667, 0.1226], ["C", 0.3333, 0.5, 0.1226], ["C", 0.5, 0.8333, 0.1226], ["C", 0.5, 0.3333, 0.1226], ["C", 0.6667, 0.6667, 0.1226], ["C", 0.8333, 0.0, 0.1226], ["C", 0.6667, 0.1667, 0.1226], ["C", 0.8333, 0.5, 0.1226], ["C", 0.0, 0.8333, 0.1226], ["C", 0.0, 0.3333, 0.1226], ["Si", 0.1667, 0.6667, 0.1634], ["Si", 0.3333, 0.0, 0.1634], ["Si", 0.1667, 0.1667, 0.1634], ["Si", 0.3333, 0.5, 0.1634], ["Si", 0.5, 0.8333, 0.1634], ["Si", 0.5, 0.3333, 0.1634], ["Si", 0.6667, 0.6667, 0.1634], ["Si", 0.8333, 0.0, 0.1634], ["Si", 0.6667, 0.1667, 0.1634], ["Si", 0.8333, 0.5, 0.1634], ["Si", 0.0, 0.8333, 0.1634], ["Si", 0.0, 0.3333, 0.1634], ["C", 1.0, 0.5, 0.1769], ["C", 0.1667, 0.8333, 0.1769], ["C", 0.0, 0.0, 0.1769], ["C", 0.1667, 0.3333, 0.1769], ["C", 0.3333, 0.6667, 0.1769], ["C", 0.3333, 0.1667, 0.1769], ["C", 0.5, 0.5, 0.1769], ["C", 0.6667, 0.8333, 0.1769], ["C", 0.5, 1.0, 0.1769], ["C", 0.6667, 0.3333, 0.1769], ["C", 0.8333, 0.6667, 0.1769], ["C", 0.8333, 0.1667, 0.1769], ["Si", 1.0, 0.5, 0.2179], ["Si", 0.1667, 0.8333, 0.2179], ["Si", 0.0, 0.0, 0.2179], ["Si", 0.1667, 0.3333, 0.2179], ["Si", 0.3333, 0.6667, 0.2179], ["Si", 0.3333, 0.1667, 0.2179], ["Si", 0.5, 0.5, 0.2179], ["Si", 0.6667, 0.8333, 0.2179], ["Si", 0.5, 1.0, 0.2179], ["Si", 0.6667, 0.3333, 0.2179], ["Si", 0.8333, 0.6667, 0.2179], ["Si", 0.8333, 0.1667, 0.2179], ["C", 0.1667, 0.6667, 0.2315], ["C", 0.3333, 0.0, 0.2315], ["C", 0.1667, 0.1667, 0.2315], ["C", 0.3333, 0.5, 0.2315], ["C", 0.5, 0.8333, 0.2315], ["C", 0.5, 0.3333, 0.2315], ["C", 0.6667, 0.6667, 0.2315], ["C", 0.8333, 0.0, 0.2315], ["C", 0.6667, 0.1667, 0.2315], ["C", 0.8333, 0.5, 0.2315], ["C", 0.0, 0.8333, 0.2315], ["C", 0.0, 0.3333, 0.2315], ["H", 0.1667, 0.6667, 0.2547], ["H", 0.3333, 0.0, 0.2547], ["H", 0.1667, 0.1667, 0.2547], ["H", 0.3333, 0.5, 0.2547], ["H", 0.5, 0.8333, 0.2547], ["H", 0.5, 0.3333, 0.2547], ["H", 0.6667, 0.6667, 0.2547], ["H", 0.8333, 0.0, 0.2547], ["H", 0.6667, 0.1667, 0.2547], ["H", 0.8333, 0.5, 0.2547], ["H", 0.0, 0.8333, 0.2547], ["H", 0.0, 0.3333, 0.2547], ["O", 0.8124, 0.6631, 0.629], ["O", 0.5465, 0.3283, 0.793], ["O", 0.4453, 0.2006, 0.913], ["O", 0.4203, 0.6919, 0.8453], ["O", 0.6974, 0.3608, 0.8887], ["O", 0.8355, 0.6622, 0.7746], ["In", 0.1804, 0.1848, 0.6571], ["O", 0.8119, 0.0063, 0.9103], ["O", 0.6039, 0.0754, 0.8934], ["O", 0.831, 0.1489, 0.9628], ["In", 0.619, 0.1894, 0.8003], ["O", 0.6203, 0.0373, 0.7719], ["In", 0.3072, 0.766, 0.8134], ["O", 0.0688, 0.3455, 0.7453], ["O", 0.0163, 0.2087, 0.6827], ["In", 0.2892, 0.7461, 0.7356], ["In", 0.2932, 0.1147, 0.7161], ["O", 0.6727, 0.8676, 0.6283], ["In", 0.3693, 0.7525, 0.8861], ["Si", 0.9235, 0.4103, 0.8298], ["Si", 0.9904, 0.8362, 0.9527], ["O", 0.173, 0.5239, 0.6758], ["O", 0.6116, 0.7228, 0.8026], ["O", 0.5189, 0.1996, 0.7097], ["O", 0.3732, 0.0234, 0.8095], ["O", 0.6687, 0.3754, 0.6282], ["O", 0.1691, 0.3595, 0.6284], ["O", 0.0339, 0.7104, 0.6799], ["O", 0.7104, 0.0451, 0.6751], ["In", 0.9645, 0.5577, 0.7756], ["O", 0.8552, 0.5079, 0.8178], ["O", 0.0003, 0.5079, 0.9651], ["O", 0.3317, 0.1863, 0.6285], ["O", 0.5168, 0.7507, 0.9178], ["O", 0.1659, 0.3215, 0.9631], ["O", 0.308, 0.1988, 0.7575], ["Si", 0.5831, 0.6748, 0.9389], ["In", 0.7534, 0.9482, 0.7915], ["In", 0.1363, 0.3085, 0.7899], ["O", 0.8503, 0.6862, 0.7198], ["O", 0.3182, 0.1472, 0.9644], ["O", 0.3603, 0.5992, 0.7261], ["In", 0.3505, 0.322, 0.9388], ["O", 0.7886, 0.2423, 0.8317], ["Si", 0.054, 0.0418, 0.833], ["O", 0.9146, 0.1486, 0.7787], ["O", 0.5366, 0.4633, 0.7456], ["O", 0.1557, 0.1345, 0.8053], ["In", 0.7632, 0.4861, 0.9262], ["In", 0.951, 0.8422, 0.6645], ["O", 0.0639, 0.6317, 0.7337], ["In", 0.1922, 0.9763, 0.7788], ["Si", 0.8946, 0.2394, 0.752], ["Si", 0.5588, 0.2028, 0.889], ["O", 0.7286, 0.8164, 0.7519], ["O", 0.6691, 0.6722, 0.8528], ["In", 0.996, 0.1708, 0.9316], ["In", 0.2452, 0.014, 0.9197], ["O", 0.0204, 0.9253, 0.7504], ["O", 0.178, 0.0001, 0.6789], ["In", 0.5015, 0.64, 0.7609], ["Si", 0.6581, 0.513, 0.6419], ["O", 0.0224, 0.857, 0.9195], ["In", 0.2646, 0.8616, 0.6677], ["Si", 0.679, 0.0154, 0.6413], ["Si", 0.4394, 0.3465, 0.7715], ["Si", 0.3267, 0.0165, 0.844], ["In", 0.2018, 0.4059, 0.7082], ["O", 0.1709, 0.0066, 0.8502], ["O", 0.6612, 0.8079, 0.9637], ["O", 0.9499, 0.2928, 0.9], ["O", 0.6612, 0.6079, 0.9206], ["O", 0.3611, 0.4341, 0.7853], ["O", 0.9904, 0.9788, 0.9664], ["O", 0.1651, 0.8335, 0.6287], ["O", 0.8192, 0.3317, 0.7628], ["O", 0.4084, 0.8748, 0.698], ["O", 0.2956, 0.8501, 0.915], ["In", 0.8075, 0.1006, 0.8704], ["O", 0.8366, 0.4464, 0.7036], ["O", 0.8535, 0.6865, 0.9654], ["O", 0.8607, 0.9275, 0.6912], ["O", 0.6545, 0.5377, 0.675], ["O", 0.6676, 0.3582, 0.9623], ["O", 0.9714, 0.5593, 0.9108], ["O", 0.8116, 0.1287, 0.7239], ["O", 0.9215, 0.8969, 0.8172], ["O", 0.4659, 0.1552, 0.8581], ["O", 0.1284, 0.7579, 0.7933], ["O", 0.52, 0.5127, 0.6263], ["Si", 0.86, 0.0773, 0.693], ["O", 0.2005, 0.5507, 0.9018], ["In", 0.1669, 0.663, 0.9398], ["Si", 0.863, 0.7822, 0.7491], ["O", 0.3282, 0.6684, 0.9652], ["O", 0.1811, 0.1784, 0.9141], ["O", 0.1363, 0.8321, 0.9666], ["O", 0.0219, 0.499, 0.6272], ["O", 0.0494, 0.4394, 0.805], ["In", 0.5525, 0.0468, 0.729], ["In", 0.6352, 0.4214, 0.7111], ["In", 0.6399, 0.9904, 0.934], ["O", 0.3035, 0.2956, 0.6938], ["O", 0.5022, 0.9967, 0.9634], ["O", 0.8169, 0.1558, 0.6262], ["O", 0.3186, 0.9593, 0.7434], ["O", 0.3073, 0.86, 0.8537], ["O", 0.4866, 0.5212, 0.9621], ["In", 0.7955, 0.6671, 0.8198], ["O", 0.0149, 0.4803, 0.8585], ["O", 0.3822, 0.7381, 0.7753], ["Si", 0.1649, 0.5065, 0.6422], ["O", 0.0047, 0.004, 0.6301], ["Si", 0.5911, 0.7503, 0.8375], ["Si", 0.0274, 0.4636, 0.8931], ["Si", 0.9488, 0.6136, 0.7082], ["O", 0.6749, 0.9308, 0.8375], ["O", 0.5266, 0.0052, 0.6294], ["O", 0.3083, 0.6475, 0.6274], ["O", 0.9961, 0.1331, 0.8496]]}, "structure_after_r2scan": {"lattice_angstrom": [[9.228, 5.328, 0.0], [-9.228, 5.328, 0.0], [0.0, 0.0, 46.225]], "sites_fractional": [["Si", 0.0026, 0.5013, 0.5924], ["Si", 0.168, 0.8341, 0.5939], ["Si", 0.0017, 0.0015, 0.5943], ["Si", 0.1677, 0.3359, 0.5921], ["Si", 0.3311, 0.6667, 0.5925], ["Si", 0.3352, 0.1716, 0.594], ["Si", 0.5016, 0.502, 0.5917], ["Si", 0.6683, 0.8373, 0.5926], ["Si", 0.502, 0.002, 0.5939], ["Si", 0.6666, 0.3393, 0.5931], ["Si", 0.8342, 0.6695, 0.5925], ["Si", 0.8334, 0.1678, 0.5916], ["C", 0.1671, 0.6688, 0.5788], ["C", 0.3354, 0.0023, 0.5809], ["C", 0.1665, 0.1685, 0.58], ["C", 0.3345, 0.5018, 0.5792], ["C", 0.4991, 0.834, 0.5799], ["C", 0.5004, 0.3352, 0.5786], ["C", 0.6684, 0.6708, 0.5792], ["C", 0.8358, 0.0015, 0.579], ["C", 0.6662, 0.1704, 0.5799], ["C", 0.8361, 0.503, 0.5797], ["C", 0.0012, 0.8351, 0.5803], ["C", 0.0002, 0.3338, 0.579], ["Si", 0.1667, 0.6673, 0.5383], ["Si", 0.3342, 0.0004, 0.5391], ["Si", 0.1662, 0.1669, 0.5388], ["Si", 0.3336, 0.5001, 0.5382], ["Si", 0.4993, 0.8332, 0.5386], ["Si", 0.4998, 0.3331, 0.5383], ["Si", 0.6672, 0.6678, 0.5383], ["Si", 0.8343, 0.0, 0.5384], ["Si", 0.6658, 0.1674, 0.5386], ["Si", 0.8341, 0.5006, 0.5385], ["Si", 1.0, 0.8335, 0.5388], ["Si", 0.9999, 0.333, 0.5382], ["C", 0.1667, 0.5, 0.5249], ["C", 0.3333, 0.8333, 0.5249], ["C", 0.1667, 1.0, 0.5249], ["C", 0.3333, 0.3333, 0.5249], ["C", 0.5, 0.6667, 0.5249], ["C", 0.5, 0.1667, 0.5249], ["C", 0.6667, 0.5, 0.5249], ["C", 0.8333, 0.8333, 0.5249], ["C", 0.6667, 1.0, 0.5249], ["C", 0.8333, 0.3333, 0.5249], ["C", 0.0, 0.6667, 0.5249], ["C", 0.0, 0.1667, 0.5249], ["Si", 0.1667, 0.5, 0.4839], ["Si", 0.3333, 0.8333, 0.4839], ["Si", 0.1667, 1.0, 0.4839], ["Si", 0.3333, 0.3333, 0.4839], ["Si", 0.5, 0.6667, 0.4839], ["Si", 0.5, 0.1667, 0.4839], ["Si", 0.6667, 0.5, 0.4839], ["Si", 0.8333, 0.8333, 0.4839], ["Si", 0.6667, 1.0, 0.4839], ["Si", 0.8333, 0.3333, 0.4839], ["Si", 0.0, 0.6667, 0.4839], ["Si", 0.0, 0.1667, 0.4839], ["C", 0.1667, 0.6667, 0.4703], ["C", 0.3333, 0.0, 0.4703], ["C", 0.1667, 0.1667, 0.4703], ["C", 0.3333, 0.5, 0.4703], ["C", 0.5, 0.8333, 0.4703], ["C", 0.5, 0.3333, 0.4703], ["C", 0.6667, 0.6667, 0.4703], ["C", 0.8333, 0.0, 0.4703], ["C", 0.6667, 0.1667, 0.4703], ["C", 0.8333, 0.5, 0.4703], ["C", 0.0, 0.8333, 0.4703], ["C", 0.0, 0.3333, 0.4703], ["Si", 0.1667, 0.6667, 0.4294], ["Si", 0.3333, 0.0, 0.4294], ["Si", 0.1667, 0.1667, 0.4294], ["Si", 0.3333, 0.5, 0.4294], ["Si", 0.5, 0.8333, 0.4294], ["Si", 0.5, 0.3333, 0.4294], ["Si", 0.6667, 0.6667, 0.4294], ["Si", 0.8333, 0.0, 0.4294], ["Si", 0.6667, 0.1667, 0.4294], ["Si", 0.8333, 0.5, 0.4294], ["Si", 0.0, 0.8333, 0.4294], ["Si", 0.0, 0.3333, 0.4294], ["C", 1.0, 0.5, 0.4159], ["C", 0.1667, 0.8333, 0.4159], ["C", 0.0, 0.0, 0.4159], ["C", 0.1667, 0.3333, 0.4159], ["C", 0.3333, 0.6667, 0.4159], ["C", 0.3333, 0.1667, 0.4159], ["C", 0.5, 0.5, 0.4159], ["C", 0.6667, 0.8333, 0.4159], ["C", 0.5, 1.0, 0.4159], ["C", 0.6667, 0.3333, 0.4159], ["C", 0.8333, 0.6667, 0.4159], ["C", 0.8333, 0.1667, 0.4159], ["Si", 1.0, 0.5, 0.375], ["Si", 0.1667, 0.8333, 0.375], ["Si", 0.0, 0.0, 0.375], ["Si", 0.1667, 0.3333, 0.375], ["Si", 0.3333, 0.6667, 0.375], ["Si", 0.3333, 0.1667, 0.375], ["Si", 0.5, 0.5, 0.375], ["Si", 0.6667, 0.8333, 0.375], ["Si", 0.5, 1.0, 0.375], ["Si", 0.6667, 0.3333, 0.375], ["Si", 0.8333, 0.6667, 0.375], ["Si", 0.8333, 0.1667, 0.375], ["C", 0.1667, 0.6667, 0.3613], ["C", 0.3333, 0.0, 0.3613], ["C", 0.1667, 0.1667, 0.3613], ["C", 0.3333, 0.5, 0.3613], ["C", 0.5, 0.8333, 0.3613], ["C", 0.5, 0.3333, 0.3613], ["C", 0.6667, 0.6667, 0.3613], ["C", 0.8333, 0.0, 0.3613], ["C", 0.6667, 0.1667, 0.3613], ["C", 0.8333, 0.5, 0.3613], ["C", 0.0, 0.8333, 0.3613], ["C", 0.0, 0.3333, 0.3613], ["H", 0.1667, 0.6667, 0.3382], ["H", 0.3333, 0.0, 0.3382], ["H", 0.1667, 0.1667, 0.3382], ["H", 0.3333, 0.5, 0.3382], ["H", 0.5, 0.8333, 0.3382], ["H", 0.5, 0.3333, 0.3382], ["H", 0.6667, 0.6667, 0.3382], ["H", 0.8333, 0.0, 0.3382], ["H", 0.6667, 0.1667, 0.3382], ["H", 0.8333, 0.5, 0.3382], ["H", 0.0, 0.8333, 0.3382], ["H", 0.0, 0.3333, 0.3382], ["Si", 0.9986, 0.4985, 0.9995], ["Si", 0.1648, 0.8317, 0.0026], ["Si", 0.9981, 0.9978, 0.0023], ["Si", 0.1651, 0.3302, 0.9987], ["Si", 0.3309, 0.6657, 0.9997], ["Si", 0.3304, 0.1598, 0.9997], ["Si", 0.4955, 0.5004, 1.0], ["Si", 0.6647, 0.8268, 0.0001], ["Si", 0.5022, 0.9979, 0.9981], ["Si", 0.6666, 0.3361, 0.9972], ["Si", 0.8349, 0.6642, 0.0017], ["Si", 0.832, 0.164, 0.9981], ["C", 0.1651, 0.6653, 0.0141], ["C", 0.3346, 0.997, 0.0134], ["C", 0.1655, 0.1644, 0.0137], ["C", 0.3304, 0.4979, 0.0133], ["C", 0.501, 0.8313, 0.0132], ["C", 0.4971, 0.3324, 0.0119], ["C", 0.6656, 0.6622, 0.0133], ["C", 0.8299, 0.9965, 0.0131], ["C", 0.6668, 0.168, 0.0118], ["C", 0.8321, 0.4978, 0.0136], ["C", 0.9984, 0.8321, 0.0155], ["C", 0.9988, 0.3303, 0.0124], ["Si", 0.1665, 0.6663, 0.0546], ["Si", 0.3342, 0.9996, 0.0543], ["Si", 0.1666, 0.1667, 0.0544], ["Si", 0.3324, 0.4992, 0.0542], ["Si", 0.5004, 0.8333, 0.054], ["Si", 0.4994, 0.3332, 0.0536], ["Si", 0.666, 0.6654, 0.0546], ["Si", 0.8321, 0.9996, 0.0543], ["Si", 0.667, 0.1674, 0.0533], ["Si", 0.8328, 0.499, 0.0543], ["Si", 0.9997, 0.833, 0.0555], ["Si", 0.9996, 0.3326, 0.0537], ["C", 0.1667, 0.5, 0.068], ["C", 0.3333, 0.8333, 0.068], ["C", 0.1667, 1.0, 0.068], ["C", 0.3333, 0.3333, 0.068], ["C", 0.5, 0.6667, 0.068], ["C", 0.5, 0.1667, 0.068], ["C", 0.6667, 0.5, 0.068], ["C", 0.8333, 0.8333, 0.068], ["C", 0.6667, 1.0, 0.068], ["C", 0.8333, 0.3333, 0.068], ["C", 0.0, 0.6667, 0.068], ["C", 0.0, 0.1667, 0.068], ["Si", 0.1667, 0.5, 0.1089], ["Si", 0.3333, 0.8333, 0.1089], ["Si", 0.1667, 1.0, 0.1089], ["Si", 0.3333, 0.3333, 0.1089], ["Si", 0.5, 0.6667, 0.1089], ["Si", 0.5, 0.1667, 0.1089], ["Si", 0.6667, 0.5, 0.1089], ["Si", 0.8333, 0.8333, 0.1089], ["Si", 0.6667, 1.0, 0.1089], ["Si", 0.8333, 0.3333, 0.1089], ["Si", 0.0, 0.6667, 0.1089], ["Si", 0.0, 0.1667, 0.1089], ["C", 0.1667, 0.6667, 0.1226], ["C", 0.3333, 0.0, 0.1226], ["C", 0.1667, 0.1667, 0.1226], ["C", 0.3333, 0.5, 0.1226], ["C", 0.5, 0.8333, 0.1226], ["C", 0.5, 0.3333, 0.1226], ["C", 0.6667, 0.6667, 0.1226], ["C", 0.8333, 0.0, 0.1226], ["C", 0.6667, 0.1667, 0.1226], ["C", 0.8333, 0.5, 0.1226], ["C", 0.0, 0.8333, 0.1226], ["C", 0.0, 0.3333, 0.1226], ["Si", 0.1667, 0.6667, 0.1634], ["Si", 0.3333, 0.0, 0.1634], ["Si", 0.1667, 0.1667, 0.1634], ["Si", 0.3333, 0.5, 0.1634], ["Si", 0.5, 0.8333, 0.1634], ["Si", 0.5, 0.3333, 0.1634], ["Si", 0.6667, 0.6667, 0.1634], ["Si", 0.8333, 0.0, 0.1634], ["Si", 0.6667, 0.1667, 0.1634], ["Si", 0.8333, 0.5, 0.1634], ["Si", 0.0, 0.8333, 0.1634], ["Si", 0.0, 0.3333, 0.1634], ["C", 1.0, 0.5, 0.1769], ["C", 0.1667, 0.8333, 0.1769], ["C", 0.0, 0.0, 0.1769], ["C", 0.1667, 0.3333, 0.1769], ["C", 0.3333, 0.6667, 0.1769], ["C", 0.3333, 0.1667, 0.1769], ["C", 0.5, 0.5, 0.1769], ["C", 0.6667, 0.8333, 0.1769], ["C", 0.5, 1.0, 0.1769], ["C", 0.6667, 0.3333, 0.1769], ["C", 0.8333, 0.6667, 0.1769], ["C", 0.8333, 0.1667, 0.1769], ["Si", 1.0, 0.5, 0.2179], ["Si", 0.1667, 0.8333, 0.2179], ["Si", 0.0, 0.0, 0.2179], ["Si", 0.1667, 0.3333, 0.2179], ["Si", 0.3333, 0.6667, 0.2179], ["Si", 0.3333, 0.1667, 0.2179], ["Si", 0.5, 0.5, 0.2179], ["Si", 0.6667, 0.8333, 0.2179], ["Si", 0.5, 1.0, 0.2179], ["Si", 0.6667, 0.3333, 0.2179], ["Si", 0.8333, 0.6667, 0.2179], ["Si", 0.8333, 0.1667, 0.2179], ["C", 0.1667, 0.6667, 0.2315], ["C", 0.3333, 0.0, 0.2315], ["C", 0.1667, 0.1667, 0.2315], ["C", 0.3333, 0.5, 0.2315], ["C", 0.5, 0.8333, 0.2315], ["C", 0.5, 0.3333, 0.2315], ["C", 0.6667, 0.6667, 0.2315], ["C", 0.8333, 0.0, 0.2315], ["C", 0.6667, 0.1667, 0.2315], ["C", 0.8333, 0.5, 0.2315], ["C", 0.0, 0.8333, 0.2315], ["C", 0.0, 0.3333, 0.2315], ["H", 0.1667, 0.6667, 0.2547], ["H", 0.3333, 0.0, 0.2547], ["H", 0.1667, 0.1667, 0.2547], ["H", 0.3333, 0.5, 0.2547], ["H", 0.5, 0.8333, 0.2547], ["H", 0.5, 0.3333, 0.2547], ["H", 0.6667, 0.6667, 0.2547], ["H", 0.8333, 0.0, 0.2547], ["H", 0.6667, 0.1667, 0.2547], ["H", 0.8333, 0.5, 0.2547], ["H", 0.0, 0.8333, 0.2547], ["H", 0.0, 0.3333, 0.2547], ["O", 0.8139, 0.6583, 0.6292], ["O", 0.5561, 0.3144, 0.7931], ["O", 0.4514, 0.1908, 0.9126], ["O", 0.4293, 0.677, 0.8458], ["O", 0.7049, 0.3519, 0.8892], ["O", 0.8477, 0.6464, 0.7752], ["In", 0.1851, 0.1749, 0.6568], ["O", 0.8183, 0.9966, 0.9113], ["O", 0.6129, 0.067, 0.8936], ["O", 0.8331, 0.1472, 0.9627], ["In", 0.6365, 0.1811, 0.7993], ["O", 0.634, 0.0258, 0.7712], ["In", 0.3241, 0.7545, 0.8133], ["O", 0.0743, 0.3245, 0.7454], ["O", 0.0206, 0.1963, 0.6827], ["In", 0.2977, 0.7308, 0.7351], ["In", 0.3012, 0.1001, 0.7157], ["O", 0.6725, 0.8618, 0.6282], ["In", 0.3747, 0.7426, 0.8867], ["Si", 0.9341, 0.3942, 0.83], ["Si", 0.9935, 0.8342, 0.9527], ["O", 0.1742, 0.5128, 0.6761], ["O", 0.6192, 0.7028, 0.803], ["O", 0.528, 0.1863, 0.7104], ["O", 0.3843, 0.0106, 0.8091], ["O", 0.6693, 0.3707, 0.6282], ["O", 0.1707, 0.3554, 0.6286], ["O", 0.0456, 0.7008, 0.6803], ["O", 0.7145, 0.0305, 0.6754], ["In", 0.9763, 0.5414, 0.7756], ["O", 0.8641, 0.4893, 0.8175], ["O", 0.9977, 0.5064, 0.9649], ["O", 0.3367, 0.1834, 0.6285], ["O", 0.5221, 0.744, 0.9179], ["O", 0.1699, 0.3193, 0.9632], ["O", 0.3183, 0.182, 0.7574], ["Si", 0.5877, 0.6689, 0.9393], ["In", 0.7618, 0.9287, 0.7919], ["In", 0.1441, 0.2896, 0.7899], ["O", 0.8589, 0.6674, 0.7204], ["O", 0.323, 0.1465, 0.9646], ["O", 0.3633, 0.5796, 0.7266], ["In", 0.3559, 0.3191, 0.9391], ["O", 0.7989, 0.2266, 0.8323], ["Si", 0.063, 0.0245, 0.8331], ["O", 0.9216, 0.1292, 0.779], ["O", 0.5474, 0.4481, 0.7456], ["O", 0.1626, 0.1157, 0.805], ["In", 0.7694, 0.4793, 0.9267], ["In", 0.9666, 0.8331, 0.6626], ["O", 0.072, 0.6126, 0.7334], ["In", 0.2038, 0.9597, 0.7788], ["Si", 0.9002, 0.2181, 0.7522], ["Si", 0.5666, 0.1937, 0.8891], ["O", 0.7392, 0.7987, 0.7524], ["O", 0.6774, 0.6538, 0.8532], ["In", 0.0014, 0.1633, 0.9329], ["In", 0.2509, 0.0088, 0.9203], ["O", 0.031, 0.9077, 0.7506], ["O", 0.1904, 0.9896, 0.6782], ["In", 0.5101, 0.6233, 0.7607], ["Si", 0.6598, 0.508, 0.6419], ["O", 0.0266, 0.853, 0.9195], ["In", 0.2756, 0.8495, 0.6659], ["Si", 0.6791, 0.0079, 0.6415], ["Si", 0.4488, 0.3307, 0.7712], ["Si", 0.3397, 0.0057, 0.8437], ["In", 0.2031, 0.391, 0.7077], ["O", 0.1832, 0.9942, 0.8501], ["O", 0.6638, 0.8046, 0.9638], ["O", 0.9579, 0.2825, 0.9], ["O", 0.6644, 0.5994, 0.9211], ["O", 0.3691, 0.417, 0.785], ["O", 0.9933, 0.9774, 0.9662], ["O", 0.1601, 0.8282, 0.629], ["O", 0.8274, 0.3137, 0.7631], ["O", 0.4152, 0.8595, 0.6972], ["O", 0.2964, 0.8416, 0.9143], ["In", 0.816, 0.0871, 0.8711], ["O", 0.8459, 0.4317, 0.7026], ["O", 0.8559, 0.6863, 0.9655], ["O", 0.8715, 0.9138, 0.6902], ["O", 0.6586, 0.5273, 0.6753], ["O", 0.6663, 0.3562, 0.9626], ["O", 0.976, 0.549, 0.9099], ["O", 0.8182, 0.1084, 0.724], ["O", 0.9322, 0.8773, 0.8176], ["O", 0.4772, 0.1448, 0.8578], ["O", 0.1432, 0.7401, 0.7928], ["O", 0.5222, 0.5104, 0.6269], ["Si", 0.8659, 0.061, 0.6924], ["O", 0.2067, 0.5417, 0.9024], ["In", 0.1672, 0.658, 0.9398], ["Si", 0.8733, 0.7646, 0.7494], ["O", 0.3276, 0.665, 0.9652], ["O", 0.1869, 0.1732, 0.9144], ["O", 0.1389, 0.8305, 0.9665], ["O", 0.0221, 0.4945, 0.6276], ["O", 0.0585, 0.4211, 0.805], ["In", 0.5597, 0.0298, 0.7284], ["In", 0.6452, 0.4083, 0.7104], ["In", 0.6451, 0.9845, 0.9349], ["O", 0.306, 0.2802, 0.6943], ["O", 0.5047, 0.9938, 0.9633], ["O", 0.8145, 0.1505, 0.6268], ["O", 0.3277, 0.943, 0.7429], ["O", 0.3214, 0.8494, 0.8531], ["O", 0.4886, 0.5194, 0.9624], ["In", 0.8031, 0.648, 0.8202], ["O", 0.0265, 0.468, 0.8583], ["O", 0.3997, 0.7307, 0.7746], ["Si", 0.1645, 0.5, 0.6423], ["O", 0.0086, 0.0004, 0.6301], ["Si", 0.5991, 0.7321, 0.838], ["Si", 0.0348, 0.4534, 0.8931], ["Si", 0.9588, 0.5987, 0.7078], ["O", 0.6848, 0.913, 0.8375], ["O", 0.5245, 0.9976, 0.6304], ["O", 0.3064, 0.6462, 0.6282], ["O", 0.0023, 0.1152, 0.8492]]}, "definitions": "The barrier for holes is the channel's valence edge less the insulator's, and that for electrons is the insulator's conduction edge less the channel's. By our own rule, the glass's valence edge passes over one filled level for every 20 anions, which in oxides usually puts it 0.2 to 0.7 eV under the highest, and with nitrogen can put it further. Its conduction edge passes over up to as many empty levels that are spread over fewer than ten atoms.", "run_times": ["r²SCAN and HSE06 on the channel's crystal (8 atoms): 8 s on 16 vCPUs (Intel Xeon).", "melt, quench and vibrations of the glass with PET-MAD, 6 runs (116 atoms): 1,939 to 2,180 s each on 4 vCPUs (AMD EPYC).", "r²SCAN relaxation of the glass in the DFT code, 6 runs (116 atoms): 152 to 757 s each on 16 vCPUs (AMD EPYC, Intel Xeon).", "levels of the glass in the DFT code, once with HSE06 and twice with dielectric-dependent PBE0, 6 runs (116 atoms): 244 to 493 s each on 16 vCPUs (AMD EPYC, Intel Xeon).", "melt and quench of the insulator on the channel with PET-MAD, 10 runs (288 atoms): 584 to 1,911 s each on 16 vCPUs (AMD EPYC, Intel Xeon).", "r²SCAN relaxation of the stack in the DFT code, 10 runs (384 atoms): 197 to 562 s each on 16 vCPUs (AMD EPYC, Intel Xeon)."]}